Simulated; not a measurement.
{"formula": "Nb4WMo5", "space_group": "P4/mmm", "property": "Bader charges", "method": {"name": "r²SCAN, with Bader's analysis of the density", "program": "our DFT code", "known_error": "In our tests on over 100 crystals, our DFT code's and VASP's mean charges of an element differed by 0.01 e in the median, and by about 0.3 e at most, in perchlorates, where our DFT code's match a calculation with all the electrons."}, "notes": ["Sites are numbered by element in the order of the structure's list, and are given only where an element's atoms differ by 0.05 e or more.", "A Bader charge is not an oxidation state: in a salt it's usually smaller, and in an alloy it also counts how the atoms share the space.", "Our own script averages the atoms' charges, and gives any maximum of the density on a bond between two like atoms of a non-metal or metalloid to those atoms.", "Electrons between the atoms, as in an electride, count as an atom's unless the density has a maximum there.", "The values leave out spin–orbit coupling."], "structure": {"cell": {"a": 3.205, "c": 16.051}, "sites": [["Nb", "2g", 0, 0, 0.1986], ["Nb", "2g", 0, 0, 0.3994], ["W", "1a", 0, 0, 0], ["Mo", "1d", 0.5, 0.5, 0.5], ["Mo", "2h", 0.5, 0.5, 0.0968], ["Mo", "2h", 0.5, 0.5, 0.2984]], "relaxed_in": "r²SCAN", "starting_structure": "a calculated one from the Alexandria database"}, "values": {"mean_charges_e": {"Nb": 0.59, "W": -0.13, "Mo": -0.45}, "charges_of_unlike_sites_e": {"Mo1": -0.58, "Mo2": -0.25, "Mo3": -0.58}, "mean_basin_volumes_Å3": {"Nb": 14.9, "W": 17.1, "Mo": 17.6}}, "ground_state": {"method": "r²SCAN", "program": "our DFT code", "energy_above_hull_meV_per_atom": 9, "magnetic_order": "none"}, "run_times": {"this_property": ["Our DFT code, r²SCAN single point with Bader charges (10 atoms, 512 k-points): 41 s on 4 vCPUs (AMD EPYC)."]}}